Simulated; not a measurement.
{"series": "Exchange of hydroxide, oxide or water for C₆H₈O₇, to give Mo(VI) with 1 × citrate, at a net charge of q", "what_changes": "the net charge q, by protons", "about": "These values are gathered from the members' own records, and the series may have further members that aren't given here. A pair of members is compared in the methods that have both. The methods disagree on it if two put it in opposite orders, each by more than any stated margin, and it's otherwise too close to tell if one is within that margin. Signs are counted likewise. A percentage is null where the mean size is within the margin. Agreement between methods doesn't show that they're right.", "quantities": [{"quantity": "log₁₀ K of exchange, with 12 outer waters", "methods_and_checks": ["Single points in def2-TZVPD and SMD water, with any CCSD(T) in a local approximation (DLPNO) and near its basis limit, on B3LYP-D4's structures and vibrations of the lowest forms that a learned potential proposed, at 25 °C. Any CCSD(T) has ωB97M-V's outer waters. All methods share their arrangements, which scatter by about 6 kJ/mol a solute, so small differences between members may be chance. We found too few measured constants of this sort to check it. As a rough guide, this is the check of our binding constants. Against 553 binding constants that were measured, or follow from measured constants, ωB97M-V's values with 12 outer waters were 2.5 powers of ten off on average (50% of their mean size), with a mean error of +1.8."], "members": [{"member": "q = 0", "note": "[MoO₂(OH)₂(H₂O)] + C₆H₈O₇ ⇌ [MoO₂(C₆H₇O₇)(OH)] + 2 H₂O.", "ωB97M-V": 7.7, "PBE0-D3(BJ)": 7.6, "r²SCAN-D4": 8.3}, {"member": "q = −1", "note": "[MoO₃(OH)]⁻ + C₆H₈O₇ ⇌ [MoO₂(C₆H₆O₇)(OH)]⁻ + H₂O.", "ωB97M-V": 6.2, "PBE0-D3(BJ)": 4.5, "r²SCAN-D4": 5.1}, {"member": "q = −2", "note": "[MoO₄]²⁻ + C₆H₈O₇ ⇌ [MoO₂(C₆H₅O₇)(OH)]²⁻ + H₂O.", "ωB97M-V": 7.0, "PBE0-D3(BJ)": 4.6, "r²SCAN-D4": 4.8}], "agreement": {"margin": 0.5, "all methods": {"on_each_member's_sign": {"agree": 3, "disagree": 0}, "on_each_pair's_order": {"agree": 2, "disagree": 0, "too_close_to_tell": 1}}, "PBE0-D3(BJ) against ωB97M-V": {"on_each_member's_sign": {"agree": 3, "disagree": 0}, "on_each_pair's_order": {"agree": 2, "disagree": 0, "too_close_to_tell": 1}, "mean_difference": -1.4, "mean_absolute_difference_as_percent_of_the_mean_size": 20.1, "mean_absolute_difference_in_changes_between_members_as_percent_of_their_mean_size": 153.3}, "r²SCAN-D4 against ωB97M-V": {"on_each_member's_sign": {"agree": 3, "disagree": 0}, "on_each_pair's_order": {"agree": 2, "disagree": 0, "too_close_to_tell": 1}, "mean_difference": -0.9, "mean_absolute_difference_as_percent_of_the_mean_size": 18.7, "mean_absolute_difference_in_changes_between_members_as_percent_of_their_mean_size": 186.7}}}, {"quantity": "log₁₀ K of exchange, with no outer waters", "methods_and_checks": ["Single points in def2-TZVPD and SMD water, with any CCSD(T) in a local approximation (DLPNO) and near its basis limit, on B3LYP-D4's structures and vibrations of the lowest forms that a learned potential proposed, at 25 °C. Each species' form was chosen by ωB97M-V, allowing for outer waters, and so needn't be its lowest without them, or in another method. We found too few measured constants of this sort to check it. As a rough guide, this is the check of our binding constants. Against 553 binding constants that were measured, or follow from measured constants, ωB97M-V's values with no outer waters were 9.3 powers of ten off on average (185% of their mean size), with a mean error of +9.3."], "members": [{"member": "q = 0", "note": "[MoO₂(OH)₂(H₂O)] + C₆H₈O₇ ⇌ [MoO₂(C₆H₇O₇)(OH)] + 2 H₂O.", "ωB97M-V": 4.4, "PBE0-D3(BJ)": 4.4, "r²SCAN-D4": 4.7, "LC-ωPBE-D3(BJ)": 5.5}, {"member": "q = −1", "note": "[MoO₃(OH)]⁻ + C₆H₈O₇ ⇌ [MoO₂(C₆H₆O₇)(OH)]⁻ + H₂O.", "ωB97M-V": 6.2, "PBE0-D3(BJ)": 6.6, "r²SCAN-D4": 7.8, "LC-ωPBE-D3(BJ)": 7.5}, {"member": "q = −2", "note": "[MoO₄]²⁻ + C₆H₈O₇ ⇌ [MoO₂(C₆H₅O₇)(OH)]²⁻ + H₂O.", "ωB97M-V": 14.1, "PBE0-D3(BJ)": 14.2, "r²SCAN-D4": 15.5, "LC-ωPBE-D3(BJ)": 15.6}], "agreement": {"margin": 0.5, "all methods": {"on_each_member's_sign": {"agree": 3, "disagree": 0}, "on_each_pair's_order": {"agree": 3, "disagree": 0}}, "PBE0-D3(BJ) against ωB97M-V": {"on_each_member's_sign": {"agree": 3, "disagree": 0}, "on_each_pair's_order": {"agree": 3, "disagree": 0}, "mean_difference": 0.167, "mean_absolute_difference_as_percent_of_the_mean_size": 2.0, "mean_absolute_difference_in_changes_between_members_as_percent_of_their_mean_size": 4.1}, "r²SCAN-D4 against ωB97M-V": {"on_each_member's_sign": {"agree": 3, "disagree": 0}, "on_each_pair's_order": {"agree": 3, "disagree": 0}, "mean_difference": 1.1, "mean_absolute_difference_as_percent_of_the_mean_size": 13.4, "mean_absolute_difference_in_changes_between_members_as_percent_of_their_mean_size": 13.4}, "LC-ωPBE-D3(BJ) against ωB97M-V": {"on_each_member's_sign": {"agree": 3, "disagree": 0}, "on_each_pair's_order": {"agree": 3, "disagree": 0}, "mean_difference": 1.3, "mean_absolute_difference_as_percent_of_the_mean_size": 15.8, "mean_absolute_difference_in_changes_between_members_as_percent_of_their_mean_size": 4.1}}}, {"quantity": "the product's shortest bond from the centre to that ligand, in Å", "methods_and_checks": ["B3LYP-D4 in C-PCM water, with no outer waters. Each species' form was chosen by ωB97M-V, allowing for outer waters, and so needn't be its lowest without them, or in another method."], "members": [{"member": "q = 0", "note": "In [MoO₂(C₆H₇O₇)(OH)].", "B3LYP-D4": 1.944}, {"member": "q = −1", "note": "In [MoO₂(C₆H₆O₇)(OH)]⁻.", "B3LYP-D4": 1.943}, {"member": "q = −2", "note": "In [MoO₂(C₆H₅O₇)(OH)]²⁻.", "B3LYP-D4": 1.946}]}]}